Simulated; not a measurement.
{"formula": "V3Mo2Ru", "space_group": "P4/mmm", "property": "electric field gradients and quadrupole couplings", "method": {"name": "r²SCAN", "program": "dft", "known_error": "In our tests on 74 crystals, 83 quadrupole couplings of various elements lay typically 10% from the measured ones, and within 25% four times in five, though small ones can be far off."}, "notes": ["The gradients are for atoms at rest. Vzz is the tensor's principal value of largest size. A coupling is the size of eQVzz/h, for the isotope's tabulated quadrupole moment Q (Stone, IAEA, INDC(NDS)-0833, 2021). A site's number counts its element's sites in the structure's order."], "caution": "Some of these results are doubtful; see the notes after them.", "structure": {"cell": {"a": 3.03, "c": 9.142}, "sites": [["V", "1a", 0, 0, 0], ["V", "2g", 0, 0, 0.3343], ["Mo", "2h", 0.5, 0.5, 0.1691], ["Ru", "1d", 0.5, 0.5, 0.5]], "relaxed_in": "r²SCAN", "starting_structure": "a calculated one from the Alexandria database"}, "values": {"sites": {"V1": {"Vzz_1e21_V_per_m2": 0.38, "asymmetry": 0.0, "Vzz_axis": "along c", "isotope": "51V", "quadrupole_coupling_size_MHz": 0.473, "highest_NQR_line_MHz": 0.101}, "V2": {"Vzz_1e21_V_per_m2": -0.2, "asymmetry": 0.0, "Vzz_axis": "along c", "isotope": "51V", "quadrupole_coupling_size_MHz": 0.256, "highest_NQR_line_MHz": 0.055}, "Mo": {"Vzz_1e21_V_per_m2": 2.51, "asymmetry": 0.0, "isotope": "95Mo", "quadrupole_coupling_size_MHz": 1.33, "highest_NQR_line_MHz": 0.4}, "Ru": {"Vzz_1e21_V_per_m2": -4.97, "asymmetry": 0.0, "isotope": "101Ru", "quadrupole_coupling_size_MHz": 55.3, "highest_NQR_line_MHz": 16.6}}}, "ground_state": {"method": "r²SCAN", "program": "dft", "energy_above_hull_meV_per_atom": 25, "magnetic_order": "none"}, "notes_on_the_results": {"notes": ["At V2, a coarser mesh of k-points changes the gradient by 11%.", "By Löwdin's projections, V1's d orbitals hold 3.91 electrons, and dxy + dx²−y² − (dxz + dyz)/2 − dz² is +0.01, with z along the axis of Vzz; V2's d orbitals hold 3.84 electrons, and dxy + dx²−y² − (dxz + dyz)/2 − dz² is −0.01, with z along the axis of Vzz. These counts move charge from anions to cations, so they compare only between sites with like neighbours, and to about 0.03 electron. A positive imbalance makes Vzz more positive, but uneven p orbitals, which aren't counted, often outweigh it.", "At Mo and Ru, a coarser mesh of k-points may change the gradient by up to a quarter, or by 0.04 × 10²¹ V/m² where it is small.", "The remaining notes are on the crystal's structure and ground state.", "Another structure of this formula, one from Alexandria in space group Cmmm, lies 22 meV per atom below the crystal."]}, "run_times": {"this_property": ["r²SCAN single point with electric field gradients (6 atoms, 4,704 k-points): 6 s on 16 vCPUs (AMD EPYC).", "r²SCAN single point with electric field gradients (6 atoms, 2,250 k-points): 15 s on 4 vCPUs (AMD EPYC).", "r²SCAN single point (6 atoms, 1,024 k-points): 12 s on 4 vCPUs (AMD EPYC).", "Together these used 3.4 vCPU-minutes."]}}